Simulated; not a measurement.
{"formula": "GaAlO3", "space_group": "Pna2_1", "property": "point defect", "of": {"defect": "Si on Ga's site", "site": ["Ga", "4a", 0.1811, 0.1495, 0]}, "method": {"name": "HSE06 supercell at one k-point, with the atoms held where r²SCAN left them after a search in PBEsol, and corrected for its size", "program": "VASP 6.6.1, with our DFT code for the band gap and the permittivities, and pydefect 0.10.1 for the correction"}, "notes": ["Charges from +1 to −1 were calculated, in a supercell of 80 atoms whose images lie 9.8 Å apart. There, at one mean-value k-point, away from Γ, VASP relaxed twelve defect structures with PBEsol, and then, with r²SCAN, the best at each charge that the defect held. A relaxation stops, often at its first step in the second functional, once it is predicted to gain under 4 meV more in the first or 8 meV in the second, and that gain is counted. One that runs out of steps may have up to 50 meV left. The size correction (after Kumagai and Oba) uses a static permittivity of 13.6 to 15.5 by axis. Of two sites it is on the one that is lowest at a charge of +1, by 0.35 eV in PBEsol. Its other charges were started only there, and on another site its levels may differ.", "Only the nearest neighbours are listed, so longer bonds may be left out.", "The remaining notes are on the crystal's structure and ground state.", "The gap in r²SCAN is typically 20 to 30% too narrow, by our tests."], "caution": "Some of these results are doubtful; see the notes after them.", "values": {"host_band_gap_eV": 5.28, "stable_charges": [1, 0], "further_charges_may_be_stable": true, "transition_levels": [{"charges": "+1/0", "above_valence_band_eV": 5.26, "below_conduction_band_eV": 0.02, "kind": "shallow donor"}]}, "structure": {"cell": {"a": 4.94, "b": 8.513, "c": 9.063}, "sites": [["Ga", "4a", 0.1811, 0.1495, 0], ["Ga", "4a", 0.1848, 0.8421, 0.1862], ["Al", "4a", 0.1787, 0.4659, 0.2016], ["Al", "4a", 0.1888, 0.1576, 0.4093], ["O", "4a", 0.0175, 0.6793, 0.0592], ["O", "4a", 0.0301, 0.3359, 0.0597], ["O", "4a", 0.0372, 0.0126, 0.5605], ["O", "4a", 0.1491, 0.8308, 0.8223], ["O", "4a", 0.1511, 0.5073, 0.7909], ["O", "4a", 0.1685, 0.155, 0.7954]], "relaxed_in": "r²SCAN", "starting_structure": "a calculated one from the Materials Project"}, "ground_state": {"method": "r²SCAN", "program": "our DFT code", "energy_above_hull_meV_per_atom": 30, "magnetic_order": "none"}, "notes_on_the_results": {"notes": ["VASP then ran HSE06 on two of the defect's structures and on the perfect cell, with the atoms held. Those are the states that were stable in r²SCAN or might become so, and the hybrid hasn't tested any other charge. The valence-band top is the perfect cell's highest level, moved by r²SCAN's step from its k-point to the true top, and the gap of 5.3 eV is HSE06's by our DFT code.", "As the Fermi level rises through the gap, the defect's charge goes from +1 to 0. (+1/0) is shallow: no deeper state of its electron was found, and a hydrogen-like model with a calculated band mass of 0.35 free-electron masses binds it by roughly 0.023 eV. No negative state was found to be stable in the gap (but no starting structure put a second electron into the first one's distortion).", "Counting from the valence-band top, the study from r²SCAN's energies, in the same gap, has (+1/0) at 5.09 eV. That study's energy at a charge of 0 isn't plain r²SCAN's, whose self-interaction tends to spread a carrier. The trapped electron's energy is taken from its orbital, as calculated in the same structure without that carrier. Not all of that study's levels are settled.", "At a charge of +1, it has 4 O at 1.65 Å, where Ga had 4 O at 1.81 to 1.86 Å.", "At a charge of −1 the extra electrons spread widely from each of the search's usual starting structures that settled in PBEsol, whose conduction band lies too low. So four distorted starting structures were relaxed again at a k-point where that band lies 0.74 eV higher. The lowest structure that kept those electrons localised was relaxed in r²SCAN at the usual k-point, and kept them there too.", "A shallow level's depth isn't the hybrid's own, since the model takes its mass and permittivity from the study in r²SCAN. HSE06 often makes so wide a gap too narrow, by a few tenths of an eV or, in the widest, by over 2 eV, so levels may lie further from one edge or both than is given, and one just inside the true gap may be missed.", "Another form of this crystal is 3 meV per atom lower, so this one may be unstable to a distortion that this supercell can't hold."], "on_the_method": {"known_error": "Twenty donors' levels were 0.13 eV from measured ones on average, but the eight deeper than 0.1 eV were 0.3 off and the worst 1.2."}}, "run_times": {"this_property": ["Our DFT code, r²SCAN single point (40 atoms, 24 k-points): 20 s on 4 vCPUs (AMD EPYC).", "Our DFT code, HSE06 single point with band energies (40 atoms, 16 k-points, bands at 1 k-point): 2.2 min on 16 vCPUs (AMD EPYC).", "Our DFT code, r²SCAN single point with band energies (40 atoms, 54 k-points, bands at 4 k-points): 14 s on 16 vCPUs (AMD EPYC).", "Our DFT code, r²SCAN DFPT Γ-point phonons, permittivity and Born charges with their ground state (40 atoms, 24 k-points, further k-points of its own for the field's response): 2.5 min on 16 vCPUs (AMD EPYC).", "pydefect, finite-size charge corrections, 20 runs: 2 to 3 s each on 4 vCPUs, summing to 51 s.", "Its runs, timed or not, include those on the perfect crystal, and the semilocal search for the defect's structures."]}}